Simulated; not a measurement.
{"formula": "K6HgF8", "space_group": "R-3", "property": "spin–orbit splittings at the band edges", "method": {"name": "r²SCAN with spin–orbit coupling", "program": "dft", "known_error": "In our tests on 11 semiconductors with no atom heavier than tellurium, r²SCAN's split-off energies were typically 5% under the measured ones (in Carrier and Wei, arXiv:cond-mat/0403409), while its gaps are usually too narrow, and its spin splittings have had only one test against measurement (Sakano et al., arXiv:1205.3005)."}, "notes": ["The bands, and so the gap, were made self-consistent with spin–orbit coupling, with no atom moved.", "The crystal has an inversion, which with time reversal keeps every level twofold, so no band's spins are split.", "Coordinates of k are in the reciprocal axes of the conventional cell.", "The remaining notes are on the crystal's structure and ground state.", "The gap of a halide in r²SCAN is typically 25 to 35% too narrow, by our tests."], "values": {"r²SCAN_gap_without_the_coupling_eV": 4.02, "r²SCAN_gap_with_the_coupling_eV": 3.93, "valence_top_at": "zone-boundary point k = (0.5, 0, 0.5)", "conduction_bottom_at": "Γ", "valence_spin_splitting_meV": 0, "valence_spin_splitting_coefficient_α_eV_Å": 0, "conduction_spin_splitting_meV": 0, "conduction_spin_splitting_coefficient_α_eV_Å": 0}, "structure": {"cell": {"a": 7.698, "c": 15.709}, "sites": [["K", "18f", 0.0182, 0.4072, 0.9174], ["Hg", "3a", 0, 0, 0], ["F", "6c", 0, 0, 0.3395], ["F", "18f", 0.01, 0.2522, 0.0846]], "relaxed_in": "r²SCAN", "starting_structure": "a calculated one from the Alexandria database"}, "ground_state": {"method": "r²SCAN", "program": "dft", "energy_above_hull_meV_per_atom": 36, "magnetic_order": "none"}, "notes_on_the_results": {"notes": ["Without the coupling, neither edge is a threefold level that lies clear of the other bands, so no split-off energy is given."]}, "run_times": {"this_property": ["r²SCAN+SOC single point with band energies (15 atoms, 50 k-points, with a search for the band edges over many further k-points): 12 s on 16 vCPUs (Intel Xeon)."]}}